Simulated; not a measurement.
{"material": "amorphous Sm₀.₉Si₀.₁O₁.₅₅ on 4H-SiC", "family": "amorphous insulators on GaN and silicon carbide", "design": {"channel": "4H-SiC", "host": "Sm", "guest": "Si", "share": 0.1, "nitrogen": 0}, "what": "one periodic stack of amorphous Sm₀.₉Si₀.₁O₁.₅₅ and 4H-SiC(0001), with two interfaces", "formula": "Sm32C120H24O68Si124", "method": "Quenched from the melt with the learned potential PET-MAD, and partly relaxed in r²SCAN (our DFT code) with the channel's inner planes held. The barriers use this stack's line-up, HSE06 edges for the channel, and dielectric-dependent PBE0 edges for the vibrating glass. The channel is two mirrored halves, whose backs are capped with hydrogen and face each other across a gap.", "check_against_measurements": {"summary": "Barriers for holes were compared with 18 photoemission values from three groups, mostly of simple oxides on GaN. A change of insulator within one group's values was 0.63 eV off, against 1.03 eV for predicting no change, but among the metal oxides alone it was hardly better than predicting no change. Barriers for electrons failed the same check (1.6 eV off, no better than no change), and oxynitrides, the interface's own dipole and the other properties are unchecked.", "properties": {"barrier for holes": {"bar": "missed, with an error in a change of 0.63 eV, where 0.5 was allowed and predicting no change gives 1.03", "least_change_taken_as_resolved": "0.65 eV"}}, "failed": {"barrier for electrons": "an error in a change of 1.63 eV, against a bar of 0.50 and 1.60 for predicting no change"}}, "caveats": ["The learned potential treated Sm as Y. DFT has Sm with its 4f shell in the core, so the edges leave out any 4f levels.", "The hybrid's gaps of these glasses can miss those of real films by about 2 eV either way. Silica's is 9.9 eV against a measured 8.9 (Afanas'ev and Stesmans, 2000), and MgO's barriers on GaN are 2.3 eV for holes and 0.1 for electrons, against a measured 1.2 and 2.8 (Supardan and colleagues, 2019)."], "caution": "Some of these results are doubtful; see the notes after them.", "quench_ps": 13.8, "barriers_ev": {"electrons": 0.471, "holes": 1.888}, "r2scan_gap_at_one_k_point_ev": 1.239, "largest_force_left_ev_angstrom": 0.107, "structure_from_learned_potential": {"lattice_angstrom": [[9.228, 5.328, 0.0], [-9.228, 5.328, 0.0], [0.0, 0.0, 44.748]], "sites_fractional": [["Si", 0.9925, 0.4974, 0.6132], ["Si", 0.1641, 0.8357, 0.6134], ["Si", 0.0029, 0.0023, 0.6115], ["Si", 0.1641, 0.3335, 0.6148], ["Si", 0.3276, 0.6705, 0.6151], ["Si", 0.3386, 0.1749, 0.6119], ["Si", 0.5018, 0.4985, 0.6128], ["Si", 0.657, 0.8279, 0.6127], ["Si", 0.503, 0.0078, 0.6137], ["Si", 0.6653, 0.3394, 0.6132], ["Si", 0.8332, 0.6767, 0.6122], ["Si", 0.8308, 0.1602, 0.6122], ["C", 0.1621, 0.6661, 0.5997], ["C", 0.334, 0.0035, 0.5996], ["C", 0.1688, 0.171, 0.5987], ["C", 0.3331, 0.5029, 0.6012], ["C", 0.495, 0.8361, 0.5996], ["C", 0.5017, 0.3364, 0.5972], ["C", 0.6629, 0.6664, 0.5982], ["C", 0.8297, 0.9939, 0.5984], ["C", 0.6684, 0.1719, 0.5992], ["C", 0.831, 0.5053, 0.5991], ["C", 0.0011, 0.8365, 0.5976], ["C", 0.9981, 0.3322, 0.5992], ["Si", 0.1659, 0.6664, 0.5569], ["Si", 0.3335, 0.0005, 0.5567], ["Si", 0.1671, 0.1678, 0.5563], ["Si", 0.3331, 0.5006, 0.5573], ["Si", 0.4987, 0.8338, 0.5568], ["Si", 0.5005, 0.334, 0.5556], ["Si", 0.6659, 0.6664, 0.5561], ["Si", 0.8324, 0.9984, 0.5562], ["Si", 0.6669, 0.1678, 0.5566], ["Si", 0.8328, 0.5009, 0.5565], ["Si", 0.0002, 0.8336, 0.5559], ["Si", 1.0, 0.3332, 0.5567], ["C", 0.1667, 0.5, 0.5422], ["C", 0.3333, 0.8333, 0.5422], ["C", 0.1667, 1.0, 0.5422], ["C", 0.3333, 0.3333, 0.5422], ["C", 0.5, 0.6667, 0.5422], ["C", 0.5, 0.1667, 0.5422], ["C", 0.6667, 0.5, 0.5422], ["C", 0.8333, 0.8333, 0.5422], ["C", 0.6667, 1.0, 0.5422], ["C", 0.8333, 0.3333, 0.5422], ["C", 0.0, 0.6667, 0.5422], ["C", 0.0, 0.1667, 0.5422], ["Si", 0.1667, 0.5, 0.4999], ["Si", 0.3333, 0.8333, 0.4999], ["Si", 0.1667, 1.0, 0.4999], ["Si", 0.3333, 0.3333, 0.4999], ["Si", 0.5, 0.6667, 0.4999], ["Si", 0.5, 0.1667, 0.4999], ["Si", 0.6667, 0.5, 0.4999], ["Si", 0.8333, 0.8333, 0.4999], ["Si", 0.6667, 1.0, 0.4999], ["Si", 0.8333, 0.3333, 0.4999], ["Si", 0.0, 0.6667, 0.4999], ["Si", 0.0, 0.1667, 0.4999], ["C", 0.1667, 0.6667, 0.4858], ["C", 0.3333, 0.0, 0.4858], ["C", 0.1667, 0.1667, 0.4858], ["C", 0.3333, 0.5, 0.4858], ["C", 0.5, 0.8333, 0.4858], ["C", 0.5, 0.3333, 0.4858], ["C", 0.6667, 0.6667, 0.4858], ["C", 0.8333, 0.0, 0.4858], ["C", 0.6667, 0.1667, 0.4858], ["C", 0.8333, 0.5, 0.4858], ["C", 0.0, 0.8333, 0.4858], ["C", 0.0, 0.3333, 0.4858], ["Si", 0.1667, 0.6667, 0.4436], ["Si", 0.3333, 0.0, 0.4436], ["Si", 0.1667, 0.1667, 0.4436], ["Si", 0.3333, 0.5, 0.4436], ["Si", 0.5, 0.8333, 0.4436], ["Si", 0.5, 0.3333, 0.4436], ["Si", 0.6667, 0.6667, 0.4436], ["Si", 0.8333, 0.0, 0.4436], ["Si", 0.6667, 0.1667, 0.4436], ["Si", 0.8333, 0.5, 0.4436], ["Si", 0.0, 0.8333, 0.4436], ["Si", 0.0, 0.3333, 0.4436], ["C", 1.0, 0.5, 0.4297], ["C", 0.1667, 0.8333, 0.4297], ["C", 0.0, 0.0, 0.4297], ["C", 0.1667, 0.3333, 0.4297], ["C", 0.3333, 0.6667, 0.4297], ["C", 0.3333, 0.1667, 0.4297], ["C", 0.5, 0.5, 0.4297], ["C", 0.6667, 0.8333, 0.4297], ["C", 0.5, 1.0, 0.4297], ["C", 0.6667, 0.3333, 0.4297], ["C", 0.8333, 0.6667, 0.4297], ["C", 0.8333, 0.1667, 0.4297], ["Si", 1.0, 0.5, 0.3873], ["Si", 0.1667, 0.8333, 0.3873], ["Si", 0.0, 0.0, 0.3873], ["Si", 0.1667, 0.3333, 0.3873], ["Si", 0.3333, 0.6667, 0.3873], ["Si", 0.3333, 0.1667, 0.3873], ["Si", 0.5, 0.5, 0.3873], ["Si", 0.6667, 0.8333, 0.3873], ["Si", 0.5, 1.0, 0.3873], ["Si", 0.6667, 0.3333, 0.3873], ["Si", 0.8333, 0.6667, 0.3873], ["Si", 0.8333, 0.1667, 0.3873], ["C", 0.1667, 0.6667, 0.3732], ["C", 0.3333, 0.0, 0.3732], ["C", 0.1667, 0.1667, 0.3732], ["C", 0.3333, 0.5, 0.3732], ["C", 0.5, 0.8333, 0.3732], ["C", 0.5, 0.3333, 0.3732], ["C", 0.6667, 0.6667, 0.3732], ["C", 0.8333, 0.0, 0.3732], ["C", 0.6667, 0.1667, 0.3732], ["C", 0.8333, 0.5, 0.3732], ["C", 0.0, 0.8333, 0.3732], ["C", 0.0, 0.3333, 0.3732], ["H", 0.1667, 0.6667, 0.3493], ["H", 0.3333, 0.0, 0.3493], ["H", 0.1667, 0.1667, 0.3493], ["H", 0.3333, 0.5, 0.3493], ["H", 0.5, 0.8333, 0.3493], ["H", 0.5, 0.3333, 0.3493], ["H", 0.6667, 0.6667, 0.3493], ["H", 0.8333, 0.0, 0.3493], ["H", 0.6667, 0.1667, 0.3493], ["H", 0.8333, 0.5, 0.3493], ["H", 0.0, 0.8333, 0.3493], ["H", 0.0, 0.3333, 0.3493], ["Si", 0.0018, 0.4981, 0.9998], ["Si", 0.1717, 0.8352, 0.9999], ["Si", 0.9969, 0.9937, 0.9996], ["Si", 0.1642, 0.3248, 0.9984], ["Si", 0.3325, 0.6654, 0.0084], ["Si", 0.3342, 0.1643, 0.0003], ["Si", 0.501, 0.5028, 0.9993], ["Si", 0.6645, 0.8288, 0.9989], ["Si", 0.5045, 0.0027, 0.9997], ["Si", 0.6717, 0.3322, 0.9995], ["Si", 0.8339, 0.6629, 0.9988], ["Si", 0.8386, 0.1679, 1.0], ["C", 0.1664, 0.6667, 0.0146], ["C", 0.337, 0.9998, 0.0141], ["C", 0.1663, 0.1627, 0.0139], ["C", 0.3312, 0.4965, 0.0133], ["C", 0.5004, 0.8331, 0.0142], ["C", 0.5015, 0.3344, 0.013], ["C", 0.6677, 0.6658, 0.0134], ["C", 0.8308, 0.9963, 0.0135], ["C", 0.6697, 0.1657, 0.0141], ["C", 0.836, 0.4987, 0.014], ["C", 0.0018, 0.8298, 0.0136], ["C", 0.0041, 0.3336, 0.014], ["Si", 0.1657, 0.6667, 0.0573], ["Si", 0.3339, 0.0005, 0.0563], ["Si", 0.1661, 0.1657, 0.056], ["Si", 0.3327, 0.4983, 0.0568], ["Si", 0.501, 0.8343, 0.0571], ["Si", 0.5007, 0.3339, 0.0557], ["Si", 0.6676, 0.6667, 0.0559], ["Si", 0.8329, 0.9991, 0.0558], ["Si", 0.6673, 0.1669, 0.0561], ["Si", 0.8335, 0.4995, 0.056], ["Si", 0.0002, 0.8329, 0.0559], ["Si", 0.0003, 0.3329, 0.0561], ["C", 0.1667, 0.5, 0.0702], ["C", 0.3333, 0.8333, 0.0702], ["C", 0.1667, 1.0, 0.0702], ["C", 0.3333, 0.3333, 0.0702], ["C", 0.5, 0.6667, 0.0702], ["C", 0.5, 0.1667, 0.0702], ["C", 0.6667, 0.5, 0.0702], ["C", 0.8333, 0.8333, 0.0702], ["C", 0.6667, 1.0, 0.0702], ["C", 0.8333, 0.3333, 0.0702], ["C", 0.0, 0.6667, 0.0702], ["C", 0.0, 0.1667, 0.0702], ["Si", 0.1667, 0.5, 0.1125], ["Si", 0.3333, 0.8333, 0.1125], ["Si", 0.1667, 1.0, 0.1125], ["Si", 0.3333, 0.3333, 0.1125], ["Si", 0.5, 0.6667, 0.1125], ["Si", 0.5, 0.1667, 0.1125], ["Si", 0.6667, 0.5, 0.1125], ["Si", 0.8333, 0.8333, 0.1125], ["Si", 0.6667, 1.0, 0.1125], ["Si", 0.8333, 0.3333, 0.1125], ["Si", 0.0, 0.6667, 0.1125], ["Si", 0.0, 0.1667, 0.1125], ["C", 0.1667, 0.6667, 0.1266], ["C", 0.3333, 0.0, 0.1266], ["C", 0.1667, 0.1667, 0.1266], ["C", 0.3333, 0.5, 0.1266], ["C", 0.5, 0.8333, 0.1266], ["C", 0.5, 0.3333, 0.1266], ["C", 0.6667, 0.6667, 0.1266], ["C", 0.8333, 0.0, 0.1266], ["C", 0.6667, 0.1667, 0.1266], ["C", 0.8333, 0.5, 0.1266], ["C", 0.0, 0.8333, 0.1266], ["C", 0.0, 0.3333, 0.1266], ["Si", 0.1667, 0.6667, 0.1688], ["Si", 0.3333, 0.0, 0.1688], ["Si", 0.1667, 0.1667, 0.1688], ["Si", 0.3333, 0.5, 0.1688], ["Si", 0.5, 0.8333, 0.1688], ["Si", 0.5, 0.3333, 0.1688], ["Si", 0.6667, 0.6667, 0.1688], ["Si", 0.8333, 0.0, 0.1688], ["Si", 0.6667, 0.1667, 0.1688], ["Si", 0.8333, 0.5, 0.1688], ["Si", 0.0, 0.8333, 0.1688], ["Si", 0.0, 0.3333, 0.1688], ["C", 1.0, 0.5, 0.1827], ["C", 0.1667, 0.8333, 0.1827], ["C", 0.0, 0.0, 0.1827], ["C", 0.1667, 0.3333, 0.1827], ["C", 0.3333, 0.6667, 0.1827], ["C", 0.3333, 0.1667, 0.1827], ["C", 0.5, 0.5, 0.1827], ["C", 0.6667, 0.8333, 0.1827], ["C", 0.5, 1.0, 0.1827], ["C", 0.6667, 0.3333, 0.1827], ["C", 0.8333, 0.6667, 0.1827], ["C", 0.8333, 0.1667, 0.1827], ["Si", 1.0, 0.5, 0.2251], ["Si", 0.1667, 0.8333, 0.2251], ["Si", 0.0, 0.0, 0.2251], ["Si", 0.1667, 0.3333, 0.2251], ["Si", 0.3333, 0.6667, 0.2251], ["Si", 0.3333, 0.1667, 0.2251], ["Si", 0.5, 0.5, 0.2251], ["Si", 0.6667, 0.8333, 0.2251], ["Si", 0.5, 1.0, 0.2251], ["Si", 0.6667, 0.3333, 0.2251], ["Si", 0.8333, 0.6667, 0.2251], ["Si", 0.8333, 0.1667, 0.2251], ["C", 0.1667, 0.6667, 0.2392], ["C", 0.3333, 0.0, 0.2392], ["C", 0.1667, 0.1667, 0.2392], ["C", 0.3333, 0.5, 0.2392], ["C", 0.5, 0.8333, 0.2392], ["C", 0.5, 0.3333, 0.2392], ["C", 0.6667, 0.6667, 0.2392], ["C", 0.8333, 0.0, 0.2392], ["C", 0.6667, 0.1667, 0.2392], ["C", 0.8333, 0.5, 0.2392], ["C", 0.0, 0.8333, 0.2392], ["C", 0.0, 0.3333, 0.2392], ["H", 0.1667, 0.6667, 0.2631], ["H", 0.3333, 0.0, 0.2631], ["H", 0.1667, 0.1667, 0.2631], ["H", 0.3333, 0.5, 0.2631], ["H", 0.5, 0.8333, 0.2631], ["H", 0.5, 0.3333, 0.2631], ["H", 0.6667, 0.6667, 0.2631], ["H", 0.8333, 0.0, 0.2631], ["H", 0.6667, 0.1667, 0.2631], ["H", 0.8333, 0.5, 0.2631], ["H", 0.0, 0.8333, 0.2631], ["H", 0.0, 0.3333, 0.2631], ["O", 0.9793, 0.3424, 0.8516], ["Sm", 0.2476, 0.0163, 0.7554], ["O", 0.3261, 0.8161, 0.8566], ["O", 0.2837, 0.5236, 0.9055], ["Sm", 0.4992, 0.84, 0.7447], ["O", 0.2631, 0.8032, 0.7551], ["O", 0.1375, 0.8949, 0.9067], ["O", 0.7828, 0.8725, 0.7591], ["O", 0.5172, 0.0259, 0.6505], ["O", 0.4412, 0.2459, 0.7583], ["O", 0.8348, 0.7033, 0.6486], ["O", 0.0832, 0.2073, 0.8981], ["O", 0.3218, 0.6774, 0.6523], ["O", 0.4789, 0.883, 0.9055], ["Sm", 0.6523, 0.2976, 0.7369], ["O", 0.5253, 0.7301, 0.8622], ["O", 0.6348, 0.8047, 0.6493], ["O", 0.854, 0.1793, 0.9638], ["Sm", 0.346, 0.3705, 0.8736], ["O", 0.1534, 0.3245, 0.6517], ["O", 0.0842, 0.8355, 0.8115], ["Sm", 0.4476, 0.2702, 0.8105], ["O", 0.5112, 0.4864, 0.6502], ["O", 0.0149, 0.0061, 0.648], ["Si", 0.7154, 0.7347, 0.7357], ["O", 0.2651, 0.1776, 0.8433], ["Sm", 0.5004, 0.6136, 0.8124], ["O", 0.0207, 0.5124, 0.9637], ["O", 0.5892, 0.5992, 0.7547], ["O", 0.8337, 0.655, 0.9627], ["O", 0.2754, 0.4828, 0.8415], ["Sm", 0.8506, 0.5662, 0.681], ["O", 0.8859, 0.1078, 0.811], ["Sm", 0.0022, 0.68, 0.9336], ["Sm", 0.1061, 0.3471, 0.8082], ["O", 0.0932, 0.5615, 0.803], ["O", 0.9737, 0.1162, 0.7029], ["Sm", 0.4479, 0.6153, 0.6797], ["O", 0.512, 0.0016, 0.9632], ["Si", 0.5612, 0.0922, 0.6841], ["O", 0.9954, 0.5142, 0.9031], ["O", 0.3714, 0.3543, 0.6957], ["O", 0.6371, 0.8186, 0.9629], ["Sm", 0.2762, 0.799, 0.8046], ["Sm", 0.6445, 0.0835, 0.8062], ["O", 0.0452, 0.5894, 0.7043], ["Sm", 0.1844, 0.1338, 0.6812], ["Sm", 0.7365, 0.6893, 0.8652], ["O", 0.8464, 0.471, 0.7603], ["Sm", 0.9231, 0.915, 0.8023], ["O", 0.4734, 0.9449, 0.7046], ["O", 0.6379, 0.4448, 0.7005], ["O", 0.4895, 0.5106, 0.963], ["O", 0.967, 0.479, 0.6495], ["Sm", 0.8261, 0.8921, 0.6767], ["O", 0.1893, 0.9685, 0.7096], ["O", 0.6286, 0.7835, 0.711], ["Si", 0.4955, 0.8643, 0.8684], ["O", 0.6803, 0.0967, 0.7581], ["Sm", 0.8855, 0.0896, 0.8676], ["O", 0.3374, 0.1576, 0.9635], ["O", 0.9427, 0.9232, 0.8536], ["Sm", 0.1604, 0.9549, 0.856], ["Sm", 0.8026, 0.3566, 0.8691], ["O", 0.6747, 0.3292, 0.9634], ["O", 0.3384, 0.6056, 0.725], ["O", 0.1612, 0.8395, 0.6495], ["O", 0.8114, 0.2018, 0.903], ["O", 0.7476, 0.6927, 0.8145], ["Sm", 0.5292, 0.3613, 0.9375], ["O", 0.1632, 0.3104, 0.9621], ["O", 0.6261, 0.0161, 0.8552], ["O", 0.342, 0.4062, 0.7916], ["O", 0.4911, 0.8135, 0.7955], ["O", 0.693, 0.3112, 0.8209], ["Sm", 0.1446, 0.1081, 0.9314], ["O", 0.8265, 0.1345, 0.6481], ["Sm", 0.365, 0.4183, 0.7438], ["Sm", 0.9131, 0.1163, 0.7494], ["O", 0.7257, 0.2005, 0.6976], ["O", 0.5298, 0.4609, 0.8424], ["O", 0.8381, 0.7377, 0.7136], ["O", 0.6515, 0.3515, 0.6501], ["O", 0.7445, 0.8782, 0.9016], ["Sm", 0.961, 0.3003, 0.6768], ["O", 0.99, 0.9842, 0.9638], ["O", 0.3622, 0.206, 0.6483], ["O", 0.4818, 0.1851, 0.693], ["O", 0.5773, 0.5261, 0.9025], ["Sm", 0.2353, 0.8006, 0.6895], ["O", 0.4058, 0.0413, 0.8042], ["O", 0.1872, 0.832, 0.9633], ["O", 0.3783, 0.1879, 0.907], ["Si", 0.5086, 0.3412, 0.6736], ["Sm", 0.1717, 0.5663, 0.869], ["Sm", 0.7033, 0.0134, 0.9327], ["O", 0.08, 0.3467, 0.7573], ["Sm", 0.5148, 0.6713, 0.9218], ["O", 0.8645, 0.5803, 0.858], ["Sm", 0.3552, 0.9826, 0.9287], ["Sm", 0.8629, 0.5535, 0.8074], ["O", 0.085, 0.0697, 0.7692], ["Sm", 0.0232, 0.3517, 0.9294], ["Sm", 0.0872, 0.5534, 0.7494]]}, "structure_after_r2scan": {"lattice_angstrom": [[9.228, 5.328, 0.0], [-9.228, 5.328, 0.0], [0.0, 0.0, 44.748]], "sites_fractional": [["Si", 0.9939, 0.4985, 0.6116], ["Si", 0.1654, 0.8376, 0.6127], ["Si", 0.0031, 0.0029, 0.6103], ["Si", 0.167, 0.336, 0.6134], ["Si", 0.328, 0.6711, 0.6132], ["Si", 0.3386, 0.1741, 0.6103], ["Si", 0.5033, 0.4975, 0.6112], ["Si", 0.6563, 0.8275, 0.6115], ["Si", 0.5036, 0.0071, 0.6125], ["Si", 0.6654, 0.3373, 0.6122], ["Si", 0.834, 0.6769, 0.6114], ["Si", 0.8326, 0.1618, 0.612], ["C", 0.1624, 0.6677, 0.5988], ["C", 0.3348, 0.0034, 0.5988], ["C", 0.1692, 0.1715, 0.5979], ["C", 0.3355, 0.5042, 0.6], ["C", 0.4954, 0.8365, 0.5985], ["C", 0.5024, 0.3354, 0.5961], ["C", 0.664, 0.6665, 0.5974], ["C", 0.8296, 0.9946, 0.5981], ["C", 0.6695, 0.1714, 0.5986], ["C", 0.8307, 0.505, 0.5985], ["C", 0.0019, 0.8369, 0.5971], ["C", 0.9992, 0.333, 0.5984], ["Si", 0.1659, 0.6669, 0.5565], ["Si", 0.3335, 0.0002, 0.5564], ["Si", 0.1671, 0.1678, 0.556], ["Si", 0.3336, 0.5008, 0.5568], ["Si", 0.4989, 0.8339, 0.5563], ["Si", 0.5007, 0.3338, 0.5551], ["Si", 0.6662, 0.6664, 0.5557], ["Si", 0.8323, 0.9985, 0.5561], ["Si", 0.6672, 0.1678, 0.5564], ["Si", 0.8325, 0.5008, 0.5563], ["Si", 0.0004, 0.8335, 0.5557], ["Si", 1.0, 0.333, 0.5564], ["C", 0.1667, 0.5, 0.5422], ["C", 0.3333, 0.8333, 0.5422], ["C", 0.1667, 1.0, 0.5422], ["C", 0.3333, 0.3333, 0.5422], ["C", 0.5, 0.6667, 0.5422], ["C", 0.5, 0.1667, 0.5422], ["C", 0.6667, 0.5, 0.5422], ["C", 0.8333, 0.8333, 0.5422], ["C", 0.6667, 1.0, 0.5422], ["C", 0.8333, 0.3333, 0.5422], ["C", 0.0, 0.6667, 0.5422], ["C", 0.0, 0.1667, 0.5422], ["Si", 0.1667, 0.5, 0.4999], ["Si", 0.3333, 0.8333, 0.4999], ["Si", 0.1667, 1.0, 0.4999], ["Si", 0.3333, 0.3333, 0.4999], ["Si", 0.5, 0.6667, 0.4999], ["Si", 0.5, 0.1667, 0.4999], ["Si", 0.6667, 0.5, 0.4999], ["Si", 0.8333, 0.8333, 0.4999], ["Si", 0.6667, 1.0, 0.4999], ["Si", 0.8333, 0.3333, 0.4999], ["Si", 0.0, 0.6667, 0.4999], ["Si", 0.0, 0.1667, 0.4999], ["C", 0.1667, 0.6667, 0.4858], ["C", 0.3333, 0.0, 0.4858], ["C", 0.1667, 0.1667, 0.4858], ["C", 0.3333, 0.5, 0.4858], ["C", 0.5, 0.8333, 0.4858], ["C", 0.5, 0.3333, 0.4858], ["C", 0.6667, 0.6667, 0.4858], ["C", 0.8333, 0.0, 0.4858], ["C", 0.6667, 0.1667, 0.4858], ["C", 0.8333, 0.5, 0.4858], ["C", 0.0, 0.8333, 0.4858], ["C", 0.0, 0.3333, 0.4858], ["Si", 0.1667, 0.6667, 0.4436], ["Si", 0.3333, 0.0, 0.4436], ["Si", 0.1667, 0.1667, 0.4436], ["Si", 0.3333, 0.5, 0.4436], ["Si", 0.5, 0.8333, 0.4436], ["Si", 0.5, 0.3333, 0.4436], ["Si", 0.6667, 0.6667, 0.4436], ["Si", 0.8333, 0.0, 0.4436], ["Si", 0.6667, 0.1667, 0.4436], ["Si", 0.8333, 0.5, 0.4436], ["Si", 0.0, 0.8333, 0.4436], ["Si", 0.0, 0.3333, 0.4436], ["C", 1.0, 0.5, 0.4297], ["C", 0.1667, 0.8333, 0.4297], ["C", 0.0, 0.0, 0.4297], ["C", 0.1667, 0.3333, 0.4297], ["C", 0.3333, 0.6667, 0.4297], ["C", 0.3333, 0.1667, 0.4297], ["C", 0.5, 0.5, 0.4297], ["C", 0.6667, 0.8333, 0.4297], ["C", 0.5, 1.0, 0.4297], ["C", 0.6667, 0.3333, 0.4297], ["C", 0.8333, 0.6667, 0.4297], ["C", 0.8333, 0.1667, 0.4297], ["Si", 1.0, 0.5, 0.3873], ["Si", 0.1667, 0.8333, 0.3873], ["Si", 0.0, 0.0, 0.3873], ["Si", 0.1667, 0.3333, 0.3873], ["Si", 0.3333, 0.6667, 0.3873], ["Si", 0.3333, 0.1667, 0.3873], ["Si", 0.5, 0.5, 0.3873], ["Si", 0.6667, 0.8333, 0.3873], ["Si", 0.5, 1.0, 0.3873], ["Si", 0.6667, 0.3333, 0.3873], ["Si", 0.8333, 0.6667, 0.3873], ["Si", 0.8333, 0.1667, 0.3873], ["C", 0.1667, 0.6667, 0.3732], ["C", 0.3333, 0.0, 0.3732], ["C", 0.1667, 0.1667, 0.3732], ["C", 0.3333, 0.5, 0.3732], ["C", 0.5, 0.8333, 0.3732], ["C", 0.5, 0.3333, 0.3732], ["C", 0.6667, 0.6667, 0.3732], ["C", 0.8333, 0.0, 0.3732], ["C", 0.6667, 0.1667, 0.3732], ["C", 0.8333, 0.5, 0.3732], ["C", 0.0, 0.8333, 0.3732], ["C", 0.0, 0.3333, 0.3732], ["H", 0.1667, 0.6667, 0.3493], ["H", 0.3333, 0.0, 0.3493], ["H", 0.1667, 0.1667, 0.3493], ["H", 0.3333, 0.5, 0.3493], ["H", 0.5, 0.8333, 0.3493], ["H", 0.5, 0.3333, 0.3493], ["H", 0.6667, 0.6667, 0.3493], ["H", 0.8333, 0.0, 0.3493], ["H", 0.6667, 0.1667, 0.3493], ["H", 0.8333, 0.5, 0.3493], ["H", 0.0, 0.8333, 0.3493], ["H", 0.0, 0.3333, 0.3493], ["Si", 0.0021, 0.4996, 0.0004], ["Si", 0.1707, 0.8346, 0.0002], ["Si", 0.9935, 0.9903, 0.9997], ["Si", 0.1645, 0.3247, 0.9988], ["Si", 0.3324, 0.6647, 0.0087], ["Si", 0.334, 0.1631, 0.0002], ["Si", 0.4992, 0.5022, 0.0001], ["Si", 0.6635, 0.827, 0.0002], ["Si", 0.503, 0.0005, 0.0003], ["Si", 0.6741, 0.3299, 0.9997], ["Si", 0.8278, 0.659, 0.9995], ["Si", 0.8395, 0.1681, 0.0009], ["C", 0.1673, 0.6672, 0.015], ["C", 0.336, 0.9993, 0.0143], ["C", 0.1651, 0.1604, 0.0137], ["C", 0.3302, 0.4956, 0.0141], ["C", 0.4996, 0.832, 0.0149], ["C", 0.5023, 0.3336, 0.0126], ["C", 0.6654, 0.6641, 0.0146], ["C", 0.8305, 0.9958, 0.0141], ["C", 0.6694, 0.1637, 0.0146], ["C", 0.8352, 0.4977, 0.0145], ["C", 0.9991, 0.827, 0.0135], ["C", 0.0046, 0.3345, 0.0144], ["Si", 0.1659, 0.6669, 0.0574], ["Si", 0.3336, 0.0003, 0.0563], ["Si", 0.1657, 0.165, 0.0558], ["Si", 0.3323, 0.4983, 0.0571], ["Si", 0.5006, 0.834, 0.0574], ["Si", 0.5011, 0.3337, 0.0556], ["Si", 0.6671, 0.6662, 0.0563], ["Si", 0.8328, 0.9989, 0.0561], ["Si", 0.6671, 0.1665, 0.0563], ["Si", 0.8333, 0.4992, 0.0561], ["Si", 0.9998, 0.8322, 0.0558], ["Si", 0.0005, 0.3332, 0.0562], ["C", 0.1667, 0.5, 0.0702], ["C", 0.3333, 0.8333, 0.0702], ["C", 0.1667, 1.0, 0.0702], ["C", 0.3333, 0.3333, 0.0702], ["C", 0.5, 0.6667, 0.0702], ["C", 0.5, 0.1667, 0.0702], ["C", 0.6667, 0.5, 0.0702], ["C", 0.8333, 0.8333, 0.0702], ["C", 0.6667, 1.0, 0.0702], ["C", 0.8333, 0.3333, 0.0702], ["C", 0.0, 0.6667, 0.0702], ["C", 0.0, 0.1667, 0.0702], ["Si", 0.1667, 0.5, 0.1125], ["Si", 0.3333, 0.8333, 0.1125], ["Si", 0.1667, 1.0, 0.1125], ["Si", 0.3333, 0.3333, 0.1125], ["Si", 0.5, 0.6667, 0.1125], ["Si", 0.5, 0.1667, 0.1125], ["Si", 0.6667, 0.5, 0.1125], ["Si", 0.8333, 0.8333, 0.1125], ["Si", 0.6667, 1.0, 0.1125], ["Si", 0.8333, 0.3333, 0.1125], ["Si", 0.0, 0.6667, 0.1125], ["Si", 0.0, 0.1667, 0.1125], ["C", 0.1667, 0.6667, 0.1266], ["C", 0.3333, 0.0, 0.1266], ["C", 0.1667, 0.1667, 0.1266], ["C", 0.3333, 0.5, 0.1266], ["C", 0.5, 0.8333, 0.1266], ["C", 0.5, 0.3333, 0.1266], ["C", 0.6667, 0.6667, 0.1266], ["C", 0.8333, 0.0, 0.1266], ["C", 0.6667, 0.1667, 0.1266], ["C", 0.8333, 0.5, 0.1266], ["C", 0.0, 0.8333, 0.1266], ["C", 0.0, 0.3333, 0.1266], ["Si", 0.1667, 0.6667, 0.1688], ["Si", 0.3333, 0.0, 0.1688], ["Si", 0.1667, 0.1667, 0.1688], ["Si", 0.3333, 0.5, 0.1688], ["Si", 0.5, 0.8333, 0.1688], ["Si", 0.5, 0.3333, 0.1688], ["Si", 0.6667, 0.6667, 0.1688], ["Si", 0.8333, 0.0, 0.1688], ["Si", 0.6667, 0.1667, 0.1688], ["Si", 0.8333, 0.5, 0.1688], ["Si", 0.0, 0.8333, 0.1688], ["Si", 0.0, 0.3333, 0.1688], ["C", 1.0, 0.5, 0.1827], ["C", 0.1667, 0.8333, 0.1827], ["C", 0.0, 0.0, 0.1827], ["C", 0.1667, 0.3333, 0.1827], ["C", 0.3333, 0.6667, 0.1827], ["C", 0.3333, 0.1667, 0.1827], ["C", 0.5, 0.5, 0.1827], ["C", 0.6667, 0.8333, 0.1827], ["C", 0.5, 1.0, 0.1827], ["C", 0.6667, 0.3333, 0.1827], ["C", 0.8333, 0.6667, 0.1827], ["C", 0.8333, 0.1667, 0.1827], ["Si", 1.0, 0.5, 0.2251], ["Si", 0.1667, 0.8333, 0.2251], ["Si", 0.0, 0.0, 0.2251], ["Si", 0.1667, 0.3333, 0.2251], ["Si", 0.3333, 0.6667, 0.2251], ["Si", 0.3333, 0.1667, 0.2251], ["Si", 0.5, 0.5, 0.2251], ["Si", 0.6667, 0.8333, 0.2251], ["Si", 0.5, 1.0, 0.2251], ["Si", 0.6667, 0.3333, 0.2251], ["Si", 0.8333, 0.6667, 0.2251], ["Si", 0.8333, 0.1667, 0.2251], ["C", 0.1667, 0.6667, 0.2392], ["C", 0.3333, 0.0, 0.2392], ["C", 0.1667, 0.1667, 0.2392], ["C", 0.3333, 0.5, 0.2392], ["C", 0.5, 0.8333, 0.2392], ["C", 0.5, 0.3333, 0.2392], ["C", 0.6667, 0.6667, 0.2392], ["C", 0.8333, 0.0, 0.2392], ["C", 0.6667, 0.1667, 0.2392], ["C", 0.8333, 0.5, 0.2392], ["C", 0.0, 0.8333, 0.2392], ["C", 0.0, 0.3333, 0.2392], ["H", 0.1667, 0.6667, 0.2631], ["H", 0.3333, 0.0, 0.2631], ["H", 0.1667, 0.1667, 0.2631], ["H", 0.3333, 0.5, 0.2631], ["H", 0.5, 0.8333, 0.2631], ["H", 0.5, 0.3333, 0.2631], ["H", 0.6667, 0.6667, 0.2631], ["H", 0.8333, 0.0, 0.2631], ["H", 0.6667, 0.1667, 0.2631], ["H", 0.8333, 0.5, 0.2631], ["H", 0.0, 0.8333, 0.2631], ["H", 0.0, 0.3333, 0.2631], ["O", 0.9623, 0.3358, 0.8517], ["Sm", 0.2298, 0.9973, 0.7586], ["O", 0.3251, 0.8195, 0.8592], ["O", 0.2676, 0.5267, 0.9057], ["Sm", 0.5047, 0.8375, 0.7444], ["O", 0.2698, 0.7951, 0.7562], ["O", 0.1313, 0.8954, 0.9054], ["O", 0.7661, 0.8635, 0.7573], ["O", 0.5182, 0.0223, 0.6491], ["O", 0.4255, 0.2299, 0.7586], ["O", 0.835, 0.7037, 0.6477], ["O", 0.0844, 0.2121, 0.8976], ["O", 0.318, 0.6771, 0.6501], ["O", 0.48, 0.875, 0.907], ["Sm", 0.641, 0.2891, 0.7364], ["O", 0.5281, 0.734, 0.8622], ["O", 0.6288, 0.8013, 0.6477], ["O", 0.8613, 0.1816, 0.9651], ["Sm", 0.3359, 0.3779, 0.8755], ["O", 0.166, 0.3377, 0.6501], ["O", 0.0823, 0.8354, 0.8056], ["Sm", 0.4428, 0.2722, 0.8108], ["O", 0.5145, 0.4802, 0.6482], ["O", 0.015, 0.0072, 0.6465], ["Si", 0.7063, 0.7204, 0.7349], ["O", 0.233, 0.1903, 0.8401], ["Sm", 0.5012, 0.6168, 0.8126], ["O", 0.022, 0.5209, 0.9646], ["O", 0.5812, 0.586, 0.7541], ["O", 0.8085, 0.6408, 0.9635], ["O", 0.2723, 0.4953, 0.8413], ["Sm", 0.8435, 0.5555, 0.6802], ["O", 0.8723, 0.1012, 0.8115], ["Sm", 0.9887, 0.6836, 0.9343], ["Sm", 0.1079, 0.3281, 0.8093], ["O", 0.0859, 0.5526, 0.8043], ["O", 0.9809, 0.1139, 0.7022], ["Sm", 0.4369, 0.5993, 0.6776], ["O", 0.509, 0.9963, 0.964], ["Si", 0.5597, 0.0872, 0.6827], ["O", 0.9713, 0.5084, 0.9044], ["O", 0.363, 0.3431, 0.6933], ["O", 0.6356, 0.8131, 0.9646], ["Sm", 0.2753, 0.7865, 0.8066], ["Sm", 0.6407, 0.0815, 0.8072], ["O", 0.0388, 0.5589, 0.7023], ["Sm", 0.1874, 0.1069, 0.6813], ["Sm", 0.7409, 0.689, 0.8665], ["O", 0.8445, 0.4629, 0.7583], ["Sm", 0.9128, 0.9105, 0.8012], ["O", 0.4768, 0.9391, 0.7028], ["O", 0.6237, 0.4355, 0.6989], ["O", 0.4818, 0.5077, 0.9638], ["O", 0.9718, 0.4839, 0.6476], ["Sm", 0.8222, 0.8914, 0.6758], ["O", 0.1778, 0.9386, 0.7117], ["O", 0.6199, 0.7638, 0.7094], ["Si", 0.4927, 0.8624, 0.87], ["O", 0.6667, 0.0904, 0.7573], ["Sm", 0.8813, 0.0858, 0.8678], ["O", 0.3389, 0.1566, 0.9633], ["O", 0.944, 0.9179, 0.8525], ["Sm", 0.1726, 0.9673, 0.8536], ["Sm", 0.7782, 0.3466, 0.8704], ["O", 0.6846, 0.3227, 0.9637], ["O", 0.3246, 0.5964, 0.723], ["O", 0.1652, 0.8494, 0.649], ["O", 0.8073, 0.2012, 0.904], ["O", 0.7422, 0.6846, 0.8142], ["Sm", 0.5357, 0.362, 0.9389], ["O", 0.1681, 0.3121, 0.9627], ["O", 0.6193, 0.0187, 0.8577], ["O", 0.3413, 0.4061, 0.7918], ["O", 0.5002, 0.825, 0.7968], ["O", 0.6844, 0.3119, 0.8199], ["Sm", 0.1399, 0.1043, 0.9317], ["O", 0.8335, 0.1408, 0.6478], ["Sm", 0.341, 0.3994, 0.7426], ["Sm", 0.9029, 0.1161, 0.7475], ["O", 0.7222, 0.1971, 0.6965], ["O", 0.5294, 0.4609, 0.8445], ["O", 0.8357, 0.7272, 0.7149], ["O", 0.6502, 0.3447, 0.6491], ["O", 0.7526, 0.8788, 0.9017], ["Sm", 0.9796, 0.3141, 0.6775], ["O", 0.9771, 0.9721, 0.9639], ["O", 0.3638, 0.204, 0.6464], ["O", 0.4711, 0.1729, 0.691], ["O", 0.5783, 0.5283, 0.9035], ["Sm", 0.2352, 0.7821, 0.6881], ["O", 0.3833, 0.0349, 0.8112], ["O", 0.1836, 0.8341, 0.9635], ["O", 0.3797, 0.1884, 0.9047], ["Si", 0.502, 0.333, 0.6714], ["Sm", 0.1409, 0.566, 0.8673], ["Sm", 0.7056, 0.0118, 0.9346], ["O", 0.0897, 0.3438, 0.7566], ["Sm", 0.5053, 0.6681, 0.9241], ["O", 0.8813, 0.584, 0.8572], ["Sm", 0.3538, 0.9793, 0.9276], ["Sm", 0.8619, 0.5504, 0.806], ["O", 0.0782, 0.0785, 0.769], ["Sm", 0.0228, 0.3571, 0.9301], ["Sm", 0.09, 0.5501, 0.7493]]}, "definitions": "The barrier for holes is the channel's valence edge less the insulator's, and that for electrons is the insulator's conduction edge less the channel's. By our own rule, the glass's valence edge passes over one filled level for every 20 anions, which in oxides usually puts it 0.2 to 0.7 eV under the highest, and with nitrogen can put it further. Its conduction edge passes over up to as many empty levels that are spread over fewer than ten atoms.", "notes_on_the_results": {"known_limit": "Against 12 measured cases on GaN and SiC, ten of this method's conduction edges were within about 0.8 eV, as often high as low. MgO's was about 3 eV too low, and that of an oxide of Al and Ti 1.5 eV too high. So a change in the barrier for electrons between insulators was no better than predicting none. Where our DFT code holds a lanthanide's 4f shell in the core, it uses pslibrary's PAW files with an added f projector. That projector was set by agreement with VASP, so a repeat in VASP isn't wholly independent. "}, "run_times": ["r²SCAN and HSE06 on the channel's crystal in our DFT code (8 atoms): 8 s on 16 vCPUs (Intel Xeon).", "melt, quench and vibrations of the glass with PET-MAD, 6 runs (97 atoms): 747 to 2,359 s each on 4 vCPUs (AMD EPYC, Intel Xeon).", "r²SCAN relaxation of the glass in our DFT code, 6 runs (97 atoms): 131 to 551 s each on 16 vCPUs (AMD EPYC, Intel Xeon).", "levels of the glass in our DFT code, once with HSE06 and twice with dielectric-dependent PBE0, 6 runs (97 atoms): 190 to 382 s each on 16 vCPUs (AMD EPYC).", "melt and quench of the insulator on the channel with PET-MAD, 10 runs (272 atoms): 1,001 to 2,821 s each on 16 vCPUs (AMD EPYC).", "r²SCAN relaxation of the stack in our DFT code, 10 runs (368 atoms): 219 to 696 s each on 16 vCPUs (AMD EPYC, Intel Xeon)."]}